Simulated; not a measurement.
{"series": "Capture at the (0/-1) level of defects on a site of Zn in zinc-blende ZnSe", "what_changes": "the atom that is put in", "about": "These values are gathered from the members' own records, and the series may have further members that aren't given here. A pair of members is compared in the methods that have both. The methods disagree on it if two put it in opposite orders, each by more than any stated margin, and it's otherwise too close to tell if one is within that margin. Signs are counted likewise. A percentage is null where the mean size is within the margin. Agreement between methods doesn't show that they're right.", "quantities": [{"quantity": "the level above the valence band, in eV", "methods_and_checks": ["DFT, in supercells of 120 to 224 sites, with the screened hybrid HSE06, r²SCAN with 1/ε∞ of exact exchange (DD-r²SCAN), the middle-range hybrid HISS and plain r²SCAN. Each has its own band edges and its own curves, along the line between the two charges' minima. A small v is a vacancy. HSE06's levels passed their lab check, missing 55 measured ones, mostly in Si, Ge and GaN, by 0.13 eV on average (10% of the gap), while HISS's and r²SCAN's failed it. HSE06's differences within a host missed by 0.14 eV, nearly their own mean size, its only three in oxides were about 0.4 eV too shallow, and no gate oxide or silicon nitride was checked."], "members": [{"member": "v_Zn", "note": "Its own record has further notes. It's outside the gap in r²SCAN.", "HSE06": 0.63, "DD-r²SCAN": 0.6, "r²SCAN": -0.07}, {"member": "Cr_Zn", "HSE06": 2.14, "DD-r²SCAN": 2.28, "HISS": 2.45}, {"member": "Ni_Zn", "HSE06": 1.81, "DD-r²SCAN": 2.17, "HISS": 1.97, "r²SCAN": 1.51}, {"member": "Cu_Zn", "HSE06": 0.64, "DD-r²SCAN": 0.86, "HISS": 0.72, "r²SCAN": 0.49}, {"member": "Se_Zn", "note": "Its own record has further notes.", "HSE06": 1.89, "DD-r²SCAN": 1.97, "HISS": 2.05, "r²SCAN": 1.5}, {"member": "Ag_Zn", "HSE06": 0.39, "DD-r²SCAN": 0.54, "HISS": 0.45, "r²SCAN": 0.28}, {"member": "Au_Zn", "HSE06": 0.7, "DD-r²SCAN": 0.87, "HISS": 0.83, "r²SCAN": 0.51}]}, {"quantity": "the mean of the two charges' relaxation energies, in eV", "methods_and_checks": ["DFT, in supercells of 120 to 224 sites, with the screened hybrid HSE06, r²SCAN with 1/ε∞ of exact exchange (DD-r²SCAN), the middle-range hybrid HISS and plain r²SCAN. Each has its own band edges and its own curves, along the line between the two charges' minima. A small v is a vacancy. These missed their lab check: 20 in HSE06, mostly in GaN, were too large by 0.17 eV on average (53% of their mean), as an offset and not a factor, though changes within a host were good to 28%."], "members": [{"member": "v_Zn", "note": "Its own record has further notes. HSE06's, DD-r²SCAN's and r²SCAN's rest on an extended curve."}, {"member": "Cr_Zn", "HISS": 0.23}, {"member": "Ni_Zn", "r²SCAN": 0.19}, {"member": "Cu_Zn", "r²SCAN": 0.14}, {"member": "Se_Zn", "note": "Its own record has further notes. HSE06's and r²SCAN's rest on an extended curve.", "HSE06": 1.03, "DD-r²SCAN": 1.06, "HISS": 1.12, "r²SCAN": 0.94}, {"member": "Ag_Zn", "HSE06": 0.16, "DD-r²SCAN": 0.16, "r²SCAN": 0.11}, {"member": "Au_Zn", "r²SCAN": 0.17}]}, {"quantity": "the classical barrier to capturing an electron, in eV, where the level is in the gap and the curves give one under 2.5", "methods_and_checks": ["DFT, in supercells of 120 to 224 sites, with the screened hybrid HSE06, r²SCAN with 1/ε∞ of exact exchange (DD-r²SCAN), the middle-range hybrid HISS and plain r²SCAN. Each has its own band edges and its own curves, along the line between the two charges' minima. A small v is a vacancy. These missed their lab check: half of 16 in HSE06 were 0.12 to 2.3 eV where the measured activation energy is under 0.09, so a high one doesn't show that the real capture is slow."], "members": [{"member": "v_Zn", "note": "Its own record has further notes. DD-r²SCAN's rests on an extended curve.", "HSE06": 0.0, "DD-r²SCAN": 0.01}, {"member": "Cr_Zn", "HSE06": 0.0, "HISS": 0.03, "r²SCAN": 0.0}, {"member": "Ni_Zn", "r²SCAN": 0.04}, {"member": "Cu_Zn", "note": "HSE06's is over 2.5."}, {"member": "Se_Zn", "note": "Its own record has further notes.", "HSE06": 0.07, "DD-r²SCAN": 0.01, "HISS": 0.02}, {"member": "Ag_Zn", "note": "HSE06's is over 2.5."}, {"member": "Au_Zn"}]}, {"quantity": "the classical barrier to capturing a hole, in eV, where the level is in the gap and the curves give one under 2.5", "methods_and_checks": ["DFT, in supercells of 120 to 224 sites, with the screened hybrid HSE06, r²SCAN with 1/ε∞ of exact exchange (DD-r²SCAN), the middle-range hybrid HISS and plain r²SCAN. Each has its own band edges and its own curves, along the line between the two charges' minima. A small v is a vacancy. These missed their lab check: half of 16 in HSE06 were 0.12 to 2.3 eV where the measured activation energy is under 0.09, so a high one doesn't show that the real capture is slow."], "members": [{"member": "v_Zn", "note": "Its own record has further notes. HSE06's is 0.1 to 0.3, by where the extension begins."}, {"member": "Cr_Zn", "note": "HSE06's is over 2.5."}, {"member": "Ni_Zn", "note": "HSE06's is over 2.5. r²SCAN's rests on an extended curve."}, {"member": "Cu_Zn", "note": "HSE06's, DD-r²SCAN's, HISS's and r²SCAN's rest on an extended curve."}, {"member": "Se_Zn", "note": "Its own record has further notes. HSE06's is 0.2 to 0.4, by where the extension begins. r²SCAN's rests on an extended curve. In HSE06 the range of the hole's barrier includes an extension from a point at which two orbitals seem to mix, which tends to be too high."}, {"member": "Ag_Zn", "note": "HSE06's, DD-r²SCAN's, HISS's and r²SCAN's rest on an extended curve."}, {"member": "Au_Zn", "note": "HSE06's, DD-r²SCAN's, HISS's and r²SCAN's rest on an extended curve."}]}]}